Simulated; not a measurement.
{"step": "a step that breaks In22–O65, In31–O117, In36–O70, In37–O100, In39–O72, O82–Al149 and O112–H272 and forms In31–F271, In36–O64, In37–O72, In37–O218, In39–O117, O82–Al176 and O106–H272, which the search gave in place of Al–O + HF → Al–F + H–O", "site": "one of the stack's own Al–O bonds", "place": "0.3 Å into the amorphous InGaZnO₄ from interface 1, amorphous InGaZnO₄ under amorphous Al₂O₃", "stack": "amorphous Al₂O₃ on amorphous InGaZnO₄", "model": "The clean cell has 270 atoms and is 11.0 × 11.0 Å in the plane. It repeats 14 Å of amorphous InGaZnO₄ and 11 Å of amorphous Al₂O₃, with no vacuum. The periodic stack has 14 Å of amorphous InGaZnO₄ and 11 Å of amorphous Al₂O₃, with two abrupt interfaces and no hydrogen. Both glasses were melted and quenched together, with walls to keep their cations from mixing, on the learned potential NEP89, and then annealed on the learned potential PET-MAD, while a restraint kept the layers from polarising along the normal. This one was chosen from 8 that r²SCAN relaxed, by their energies, gaps, built-in fields and odd coordinations. r²SCAN aged it by keeping whichever of 630 local disturbances lowered it, and relaxed its atoms and its period at a fixed area. The disorder of so small a cell leaves a built-in field of about 0.4 V/nm in the amorphous InGaZnO₄, in r²SCAN. It is one model of many possible local structures.", "method": "Plane-wave PAW DFT in our DFT code, with waves that fade out about a cutoff of 510 eV and end at 561, the one k-point (¼, ¼, ¼) and 0.01 eV of Gaussian smearing. A model of springs sketched routes for this step, with its possible partners and the sides from which they meet. PET-MAD and another learned potential followed those, and proposed 2 routes. The meta-GGA r²SCAN took a single point at each one's top, and relaxed the ends of each, with all atoms free in a fixed lattice. It ran a climbing-image nudged elastic band of five inner images on 1 of them. That path dipped under an end, so it was run again from the dip. The screened hybrid HSE06 then relaxed that route's ends and band again. The values in the double range-separated hybrid HISS are single points on HSE06's structures. The values in r²SCAN+rVV10 and the GGA RPBE are single points on r²SCAN's structures. The periodic images of each stage's fitted dipole are removed by this study's own model of layered dielectrics. Every functional's start, top and end were solved with a search for lower electronic states. This is one step at one site of one model, and another mechanism can be lower. The energies have no vibrations, tunnelling or temperature.", "known_errors": "Against 10 measured activation energies of H₂'s reaction with dangling bonds and of the H's loss, with zero-point terms, HSE06 was 0.35 eV off on average (16% of their size). That missed our marks, but beat predicting no change between like cases. The others' mean misses were: HISS 0.36 eV (17%), r²SCAN 0.39 eV (18%). At the Si and Ge of a channel, its barriers counted from H₂ in the gas were on average 0.33 eV too low (21%), and its energies to free an H atom 0.48 eV too high (18%). Some of the measured barriers count from H₂ dissolved in the oxide, which could move that first error by 0.1 eV (6%) either way. Those are all in Si, SiGe, SiC or SiO₂, and no other material's, passivant's or step's energy was checked. In 162 cases drawn at random, a wider search from another seed found a top over 0.1 eV lower in r²SCAN for 11, by up to 1.05 eV (65% of its barrier). In 124 cases, VASP's r²SCAN barrier on the same structures differed by 0.01 eV on average (0.9%).", "notes": ["The path was begun for the named step, so a more direct one between these ends can be much lower.", "In HSE06 and r²SCAN the step between the relaxed ends differs from its name, as O112–H272 also breaks and F271–H272 is parted at both ends.", "In HSE06 and r²SCAN no part of the molecule ends on the bond's own Al179.", "In HSE06 and r²SCAN an atom over 5 Å away moves by over 0.4 Å between the ends, so the energies may include a change in the stack itself."], "conventions": "The reaction energy is the end's less the start's. Each is this route's own local minimum, with the reactants or the products side by side, and their lowest form can lie well under it. Atoms keep their numbers in the clean stack, but for added ones and the site's own H, which follow those, and z runs across the layers. Each near atom is given in one periodic image, so a bond may cross the cell's edge. An IAO charge is an atom's charge in our DFT code's intrinsic atomic orbitals.", "bonds_in_HSE06": {"broken": ["In22–O65", "In31–O117", "In36–O70", "In37–O100", "In39–O72", "O82–Al149", "O112–H272"], "formed": ["In31–F271", "In36–O64", "In37–O72", "In37–O218", "In39–O117", "O82–Al176", "O106–H272"]}, "barrier_eV": {"HSE06": 1.81, "HISS": 1.97, "r²SCAN": 1.8, "r²SCAN+rVV10": 1.79, "RPBE": 1.64}, "reverse_barrier_eV": {"HSE06": 1.64, "HISS": 1.8, "r²SCAN": 1.57, "r²SCAN+rVV10": 1.56, "RPBE": 1.39}, "reaction_energy_eV": {"HSE06": 0.18, "HISS": 0.17, "r²SCAN": 0.23, "r²SCAN+rVV10": 0.23, "RPBE": 0.25}, "eV over the neutral site alone and HF in the gas": {"start": {"HSE06": -0.57, "HISS": -0.69, "r²SCAN": -0.88, "r²SCAN+rVV10": -1.08, "RPBE": 0.06}, "top": {"HSE06": 1.24, "HISS": 1.28, "r²SCAN": 0.92, "r²SCAN+rVV10": 0.71, "RPBE": 1.7}, "end": {"HSE06": -0.39, "HISS": -0.52, "r²SCAN": -0.65, "r²SCAN+rVV10": -0.85, "RPBE": 0.31}}, "agreement_of_the_functionals": {"spread_of_the_barrier": "0.33 eV, or 18% of HSE06's barrier", "all_give_the_reaction_energy_one_sign": true}, "paths": {"HSE06": {"distance_along_it_angstrom": [0.0, 1.43, 2.92, 4.19, 5.66, 7.05, 8.36], "uncorrected_energy_eV": [0.0, 0.4, 1.81, 1.38, 0.6, 0.36, 0.18], "lengths_angstrom": {"In22–O65": [2.42, 2.43, 2.43, 2.44, 2.5, 2.89, 3.25], "In31–O117": [2.19, 2.2, 2.31, 2.5, 2.77, 3.24, 3.43], "In31–F271": [2.94, 2.82, 2.62, 2.39, 2.41, 2.31, 2.22], "In36–O64": [3.5, 3.46, 3.45, 3.45, 3.35, 3.08, 2.47], "In36–O70": [2.36, 2.36, 2.32, 2.42, 2.83, 3.0, 3.37], "In37–O72": [3.35, 3.35, 3.35, 3.35, 3.28, 2.94, 2.46], "In37–O100": [2.23, 2.22, 2.22, 2.23, 2.29, 2.77, 3.38], "In37–O218": [3.48, 3.38, 3.36, 3.31, 3.27, 2.75, 2.32], "In39–O72": [2.33, 2.3, 2.32, 2.33, 2.53, 3.28, 3.42], "In39–O117": [3.26, 3.25, 3.25, 3.24, 3.09, 2.29, 2.21], "O82–Al149": [2.12, 2.09, 2.08, 2.16, 2.25, 2.12, 2.63], "O82–Al176": [2.58, 2.63, 2.65, 2.61, 2.54, 2.67, 2.23], "O106–Al179": [1.88, 1.86, 1.88, 2.0, 2.25, 2.21, 2.08], "O106–H272": [2.9, 2.65, 1.29, 0.97, 0.99, 1.01, 1.05], "O112–H272": [1.0, 1.11, 2.31, 2.87, 3.21, 3.15, 3.06], "Al179–F271": [3.73, 3.32, 3.04, 3.22, 3.83, 3.86, 3.81], "F271–H272": [1.48, 1.2, 1.09, 2.22, 3.4, 3.4, 3.39]}}, "r²SCAN": {"distance_along_it_angstrom": [0.0, 1.42, 2.87, 4.15, 5.49, 6.88, 8.24], "uncorrected_energy_eV": [0.0, 0.48, 1.8, 1.3, 0.6, 0.41, 0.23], "lengths_angstrom": {"In22–O65": [2.39, 2.4, 2.4, 2.41, 2.45, 2.78, 3.23], "In31–O117": [2.2, 2.2, 2.29, 2.45, 2.53, 3.19, 3.42], "In31–F271": [2.95, 2.84, 2.63, 2.43, 2.61, 2.33, 2.22], "In36–O64": [3.5, 3.44, 3.44, 3.46, 3.41, 3.07, 2.46], "In36–O70": [2.35, 2.33, 2.31, 2.39, 2.59, 2.96, 3.36], "In37–O72": [3.35, 3.34, 3.34, 3.34, 3.29, 2.98, 2.47], "In37–O100": [2.22, 2.21, 2.21, 2.23, 2.27, 2.68, 3.34], "In37–O218": [3.49, 3.35, 3.33, 3.28, 3.28, 2.77, 2.31], "In39–O72": [2.36, 2.34, 2.36, 2.36, 2.54, 3.23, 3.42], "In39–O117": [3.22, 3.2, 3.19, 3.19, 3.04, 2.31, 2.2], "O82–Al149": [2.1, 2.08, 2.07, 2.11, 2.11, 2.13, 2.59], "O82–Al176": [2.61, 2.64, 2.67, 2.66, 2.65, 2.67, 2.28], "O106–Al179": [1.88, 1.88, 1.9, 2.02, 2.28, 2.18, 2.07], "O106–H272": [2.91, 2.63, 1.32, 0.97, 0.98, 1.02, 1.06], "O112–H272": [1.0, 1.18, 2.32, 2.91, 3.24, 3.15, 3.07], "Al179–F271": [3.74, 3.28, 3.02, 3.27, 3.82, 3.84, 3.82], "F271–H272": [1.49, 1.14, 1.08, 2.3, 3.47, 3.38, 3.39]}}}, "hydrogen's_vibrations_in_r²SCAN": {"moving_atoms_with_all_others_held": ["H272"], "harmonic_modes_per_cm": {"start": [916, 1253, 2926], "top": [1023, 1304, 1536], "end": [1253, 1278, 1943]}, "note": "The top's unstable mode needs atoms that are held here, so it isn't among these, and the top's zero-point term keeps a mode too many.", "zero_point_energy_to_add_eV": {"barrier": {"H": -0.076, "D": -0.054}, "reverse_barrier": {"H": -0.038, "D": -0.027}, "reaction_energy": {"H": -0.039, "D": -0.027}}}, "rates": {"about": "Estimates as (kT/h) exp(−barrier/kT), with any zero-point term above, and with no entropy or tunnelling. They are for atoms that already lie as at that end, so the supply of a reactant isn't in them. A barrier under 0.15 eV has none, nor has a path with no top between its ends, or an end that is held or that lies over a dip. The isotope ratio is from the harmonic partition functions of the modes above. An error of 0.1 eV is a factor of 18 at 125 °C, and of 6 at 400 °C.", "forward at 125 °C": {"log10_per_second": {"HSE06": -9.0, "HISS": -11.1, "r²SCAN": -8.9, "r²SCAN+rVV10": -8.8, "RPBE": -6.9}, "spread_in_decades": 4.2, "rate_over_that_with_D_for_every_moving_H": 1.9}, "forward at 400 °C": {"log10_per_second": {"HSE06": 0.2, "HISS": -1.0, "r²SCAN": 0.2, "r²SCAN+rVV10": 0.3, "RPBE": 1.4}, "spread_in_decades": 2.4, "rate_over_that_with_D_for_every_moving_H": 1.4}, "reverse at 125 °C": {"log10_per_second": {"HSE06": -7.4, "HISS": -9.4, "r²SCAN": -6.5, "r²SCAN+rVV10": -6.3, "RPBE": -4.2}, "spread_in_decades": 5.2, "rate_over_that_with_D_for_every_moving_H": 1.3}, "reverse at 400 °C": {"log10_per_second": {"HSE06": 1.2, "HISS": 0.0, "r²SCAN": 1.7, "r²SCAN+rVV10": 1.8, "RPBE": 3.0}, "spread_in_decades": 3.0, "rate_over_that_with_D_for_every_moving_H": 1.1}}, "electrons_in_HSE06": {"gap of amorphous InGaZnO₄, eV": 2.62, "start": {"iao_charges": {"F271": -0.65, "H272": 0.38, "O106": -0.83, "Al179": 1.28}}, "top": {"iao_charges": {"F271": -0.52, "H272": 0.39, "O106": -0.83, "Al179": 1.26}}, "end": {"iao_charges": {"F271": -0.64, "H272": 0.37, "O106": -0.74, "Al179": 1.29}}}, "ends_in_HSE06": {"start": [{"atom": "F271", "bonds_angstrom": {"Zn43": 2.076}}, {"atom": "H272", "bonds_angstrom": {"O112": 0.996}}, {"atom": "O106", "bonds_angstrom": {"Ga11": 1.877, "Al179": 1.877, "In25": 2.149}, "bond_angles_degrees": [94.7, 117.3, 129.4]}, {"atom": "Al179", "bonds_angstrom": {"O112": 1.82, "O62": 1.827, "O134": 1.852, "O216": 1.871, "O106": 1.877}}], "end": [{"atom": "F271", "bonds_angstrom": {"Zn43": 2.135, "In31": 2.216}, "bond_angles_degrees": [97.7]}, {"atom": "H272", "bonds_angstrom": {"O106": 1.045}}, {"atom": "O106", "bonds_angstrom": {"H272": 1.045, "Ga11": 1.944, "Al179": 2.085, "In25": 2.217}, "bond_angles_degrees": [91.7, 98.4, 103.0, 111.0, 114.8, 136.2]}, {"atom": "Al179", "bonds_angstrom": {"O112": 1.739, "O62": 1.795, "O216": 1.855, "O134": 1.86, "O106": 2.085}}]}, "near_atoms_in_HSE06_angstrom": {"start": {"H272": [0.34, 1.37, -0.47], "F271": [-0.22, 0.86, -1.74], "O106": [0.75, -0.71, 1.52], "Ga11": [-1.12, -0.93, 1.48], "In31": [2.25, -0.22, -0.57], "Al179": [0.67, 1.14, 1.87], "O112": [1.01, 1.71, 0.18], "Zn43": [-0.99, -1.06, -1.6], "O70": [1.0, -1.48, -1.62], "O193": [-1.81, -1.67, -0.01], "O216": [-1.18, 0.89, 1.74], "O85": [-2.71, 0.49, -1.91], "Zn59": [0.4, 3.6, -0.24], "O266": [-1.63, 3.0, -0.21], "O117": [3.1, -1.86, 0.6], "O134": [2.35, 0.97, 2.62], "O206": [2.36, 0.89, -2.61], "O245": [-1.08, -1.04, -3.6], "In36": [0.94, -0.31, -3.67], "Ga6": [-2.33, 2.33, -1.87], "In25": [2.24, -1.84, 2.57], "O62": [0.38, 2.68, 2.81], "Zn56": [1.38, 2.59, -3.21], "In39": [2.22, -3.04, -2.31], "Al149": [3.98, 1.13, 1.85], "O224": [-1.22, 3.23, -3.02], "O218": [3.79, -1.74, -2.56], "O82": [4.59, 1.38, 3.86], "O64": [-0.57, -2.05, -6.31], "O72": [3.0, -4.84, -3.58], "In37": [2.61, -2.34, -5.78], "Al176": [5.06, 1.42, 6.4], "O100": [2.98, -1.44, -7.78], "In22": [0.24, -3.0, -8.12], "O65": [-1.32, -2.61, -9.93]}, "top, those over 0.1 Å from the start": {"H272": [0.0, 0.0, 0.0], "F271": [-0.4, 0.42, -0.92], "O106": [0.46, -0.49, 1.1], "Ga11": [-1.38, -0.68, 1.47], "In31": [2.17, -0.01, -0.61], "Al179": [0.74, 1.25, 1.78], "O112": [1.38, 1.84, 0.26], "Zn43": [-0.94, -1.6, -1.63], "O70": [1.08, -1.47, -1.69], "O193": [-1.97, -1.62, 0.03], "O216": [-1.25, 1.16, 1.89], "O85": [-2.74, 0.59, -1.93], "Zn59": [0.49, 3.42, -0.27], "O117": [2.98, -1.79, 0.61], "O134": [2.3, 0.63, 2.63], "O62": [0.48, 2.68, 2.82], "Al149": [3.95, 1.03, 1.86], "O218": [3.88, -1.78, -2.7]}, "end, those over 0.1 Å from the start": {"H272": [0.83, -1.07, 0.57], "F271": [-0.13, 1.11, -1.84], "O106": [0.65, -0.85, 1.57], "Ga11": [-1.29, -0.92, 1.53], "In31": [1.87, 0.7, -0.97], "O112": [1.16, 1.97, 0.41], "Zn43": [-0.99, -0.81, -1.51], "O70": [0.9, -1.15, -0.87], "O193": [-1.9, -1.61, 0.01], "O117": [3.1, -2.11, 0.57], "O134": [2.31, 0.86, 2.62], "O206": [2.32, 0.96, -2.95], "O245": [-1.06, -0.96, -3.46], "In36": [0.87, -0.33, -4.14], "In25": [2.27, -1.93, 2.62], "Zn56": [1.2, 2.7, -3.35], "In39": [2.3, -2.53, -1.44], "Al149": [3.78, 1.03, 1.61], "O218": [3.81, -1.9, -2.79], "O82": [4.57, 1.34, 4.1], "O64": [-0.19, -1.67, -5.91], "O72": [3.12, -4.9, -3.77], "In37": [2.88, -2.67, -4.78], "Al176": [5.01, 1.4, 6.28], "O100": [2.89, -1.39, -7.9], "In22": [0.59, -2.9, -7.71], "O65": [-1.55, -2.56, -10.14]}}, "run_times": ["r²SCAN relaxation in our DFT code (270 atoms): 71 s on 16 vCPUs (AMD EPYC).", "r²SCAN single point with a search for lower states in our DFT code, 4 runs (270 to 272 atoms): 122 to 170 s each on 16 vCPUs (AMD EPYC).", "sketches of the reaction's routes from a model of springs: 5 s on 2 vCPUs (AMD EPYC).", "searches for saddles and their ends with a learned potential, and not DFT (272 atoms): 21 s on one shared H100.", "r²SCAN single point in our DFT code, 2 runs (272 atoms): 44 to 65 s each on 16 vCPUs (AMD EPYC).", "r²SCAN relaxation of a reaction's end in our DFT code, 6 runs (272 atoms): 43 to 161 s each on 16 vCPUs (AMD EPYC).", "search of the reaction's routes with the learned potential PET-MAD (272 atoms): 1,027 s on 16 vCPUs (AMD EPYC).", "r²SCAN elastic band in our DFT code, 2 runs (272 atoms): 841 to 1,148 s each on 16 vCPUs (AMD EPYC).", "HSE06 relaxation in our DFT code (270 atoms): 19 s on one H200.", "HSE06 single point with a search for lower states in our DFT code, 4 runs (270 to 272 atoms): 35 to 40 s each on one H200.", "HSE06 relaxation of a reaction's end in our DFT code, 2 runs (272 atoms): 15 to 22 s each on one H200.", "HSE06 elastic band in our DFT code (272 atoms): 97 s on one H200.", "HISS single point with a search for lower states in our DFT code, 3 runs (272 atoms): 64 to 66 s each on one H200.", "HISS single point with a search for lower states in our DFT code (270 atoms): 63 s on one H100.", "RPBE single point with a search for lower states in our DFT code, 4 runs (270 to 272 atoms): 80 to 143 s each on 16 vCPUs (AMD EPYC, Intel Xeon).", "r²SCAN+rVV10 single point with a search for lower states in our DFT code, 4 runs (270 to 272 atoms): 106 to 296 s each on 16 vCPUs (AMD EPYC, Intel Xeon).", "r²SCAN displacements of hydrogen in our DFT code, 3 runs (272 atoms): 143 to 189 s each on 16 vCPUs (AMD EPYC)."]}